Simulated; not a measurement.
{"formula": "RuPdAl2", "space_group": "P4/mmm", "property": "optical response and colour of a metal", "method": {"name": "r²SCAN", "program": "dft", "known_error": "In our tests on 21 metals, its reflectance near 633 nm missed the measured one by 4 percentage points in the median, but by 19 to 28 in copper, TiN and AuAl₂, and in an earlier test by 38 in VN."}, "notes": ["The spectrum is that of independent particles, without local fields or spin–orbit coupling. The free electrons' damping isn't calculated, but taken as 0.1 eV. The transitions between bands are smeared by 0.1 eV, and their lifetimes, which would smooth peaks and dips, are left out.", "A reflectance is a flat surface's at normal incidence, and the colour is that of its mirror reflection in daylight. They and ε are means over polarisations. The film is free-standing and has that mean ε, and the sunlight is AM1.5G. The sphere is far smaller than the wavelength, and a value for a range is a mean over photon energy.", "The lowest plasmon is taken as the first energy at which ε₁ rises through zero with an ε₂ under 2, or under 5 if that zero is sharp. The strongest peak of energy loss can lie far higher. Over 8 eV ε₁ often grazes zero, so the plasmon can be many eV wide, and another zero could have counted. Its energy hasn't been tested against measurement."], "values": {"unscreened_plasma_energy_of_free_electrons_eV": 4.97, "polarisation_of_plasmon_and_onset": "none, as they are those of the mean ε", "lowest_plasmon_eV": 19.59, "interband_onset_eV": null, "reflectance_percent": {"450 nm": 44, "550 nm": 50, "633 nm": 54, "650 nm": 54}, "permittivity_at_633_nm": {"ε1": 1.6, "ε2": 21}, "interband_ε2": {"0.5 eV": 8.6, "0.75 eV": 13, "1 eV": 19, "1.25 eV": 15, "1.5 eV": 17, "2 eV": 20, "3 eV": 11, "5 eV": 6.2}, "colour_CIELAB": {"L*": 76, "a*": 4, "b*": 7, "C*": 8}, "sunlight_absorbed_by_an_opaque_piece_percent": 47, "daylight_through_a_10_nm_film_percent": 29, "width_of_hyperbolic_range_eV": 0.0, "absorption_of_a_small_sphere_in_water_um2_per_um3": {"400 to 700 nm": 18, "700 to 1350 nm": 6.6}, "mean_interband_ε2_from_800_to_2500_nm": 15}, "structure": {"cell": {"a": 4.198, "c": 3.073}, "sites": [["Ru", "1a", 0, 0, 0], ["Pd", "1c", 0.5, 0.5, 0], ["Al", "2e", 0, 0.5, 0.5]], "relaxed_in": "r²SCAN", "starting_structure": "a calculated one from the Alexandria database"}, "ground_state": {"method": "r²SCAN", "program": "dft", "energy_above_hull_meV_per_atom": 0, "magnetic_order": "none"}, "notes_on_the_results": {"notes": ["The free electrons' plasma energy is 4.97 eV (4.9 across c and 5.1 along c). The mean ε₁ first rises through zero at 1.20 eV, but with an ε₂ of 17 that is too damped to count as a plasmon. The lowest zero that is sharp, or has little loss, is the plasmon at 19.59 eV.", "Up to 8 eV, the mean ε₂ of the transitions between bands has local peaks of 19 at 1.0 eV, 20 at 1.8 eV and 9.5 at 6.9 eV. It is already over 1 at 0.3 eV, the lowest energy that is looked at, so no onset is given. A clear window, in which it stays under 1 just above the plasmon, is looked for only where the plasmon lies under 5 eV.", "At 633 nm, by axis, ε is −2.4 + 20i across c and 9.5 + 22i along c. Depending on the polarisation, it reflects 56% across c and 51% along c, a contrast of 5 points.", "Between 0.5 and 5 eV, a small sphere of it in water absorbs with its most prominent peak at 4.91 eV, where its cross-section for each volume is 52 μm² per μm³ and ε is −0.34 + 5.6i for the polarisation that absorbs most. The sphere's plasmon needs ε₁ near −3.5 and a small ε₂.", "From 3.05 eV to 4.98 eV, ε₁ is negative for one polarisation and positive for another, and that is the widest of several such stretches. But to count as hyperbolic it has to be larger in size than ε₂ in both, and no such range is 0.05 eV wide. Within that stretch it comes nearest at 3.32 eV, where ε is 2.1 + 7.0i across c and −2.8 + 12i along c."]}, "run_times": {"this_property": ["r²SCAN single point with independent-particle optics (4 atoms, 1,134 k-points, 567-point k-mesh for the optics, 49 bands, k·p interpolation between the k-points): 36 s on 4 vCPUs (Intel Xeon)."]}}